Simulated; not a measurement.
{"formula": "AgZnPO4", "space_group": "P2_1", "property": "spin–orbit splittings at the band edges", "method": {"name": "r²SCAN with spin–orbit coupling", "program": "dft", "known_error": "In our tests on 11 semiconductors with no atom heavier than tellurium, r²SCAN's split-off energies were typically 5% under the measured ones (in Carrier and Wei, arXiv:cond-mat/0403409), while its gaps are usually too narrow, and its spin splittings have had only one test against measurement (Sakano et al., arXiv:1205.3005)."}, "notes": ["The bands, and so the gap, were made self-consistent with spin–orbit coupling, with no atom moved.", "Coordinates of k are in the reciprocal axes of the conventional cell.", "The remaining notes are on the crystal's structure and ground state.", "r²SCAN puts Cu's and Ag's filled d levels too high, so such a compound's gap is typically 0.8 to 1.5 eV too narrow, and can close."], "structure": {"cell": {"a": 5.009, "b": 8.322, "c": 8.889, "beta": 90.42}, "sites": [["Ag", "2a", 0.0392, 0, -0.0018], ["Ag", "2a", 0.459, 0.0055, 0.5073], ["Zn", "2a", 0.0555, 0.6927, 0.6689], ["Zn", "2a", 0.4785, 0.6879, 0.171], ["P", "2a", 0.0211, 0.3098, 0.6652], ["P", "2a", 0.4368, 0.2979, 0.1655], ["O", "2a", 0.1574, 0.7789, 0.474], ["O", "2a", 0.1641, 0.8195, 0.1967], ["O", "2a", 0.1734, 0.4703, 0.6519], ["O", "2a", 0.2301, 0.1745, 0.6821], ["O", "2a", 0.2565, 0.798, 0.8266], ["O", "2a", 0.3243, 0.2101, 0.3039], ["O", "2a", 0.3289, 0.4717, 0.163], ["O", "2a", 0.3403, 0.2139, 0.0199]], "relaxed_in": "r²SCAN", "starting_structure": "a calculated one from the Alexandria database"}, "values": {"r²SCAN_gap_without_the_coupling_eV": 2.51, "r²SCAN_gap_with_the_coupling_eV": 2.45, "valence_top_at": "near k = (0.33, 0, 0.25)", "conduction_bottom_at": "Γ", "valence_spin_splitting_meV": 22, "conduction_spin_splitting_meV": 0, "conduction_spin_splitting_coefficient_α_eV_Å": "under 0.05"}, "ground_state": {"method": "r²SCAN", "program": "dft", "energy_above_hull_meV_per_atom": 9, "magnetic_order": "none"}, "notes_on_the_results": {"notes": ["Without the coupling, neither edge is a threefold level that lies clear of the other bands, so no split-off energy is given.", "Spins at the valence edge: the band's two branches lie 22 meV apart, with their spins roughly along [3 0 1]. The edge is a valley away from the k-points at which time reversal makes them meet, so it has no linear coefficient. Of such points the band comes nearest to the edge at the zone-boundary point k = (0.5, 0, 0), 18 meV lower, near which its branches part by 2αk, with α of 0.14 eV Å roughly along [1 0 0], under 0.05 roughly along [1 0 −3], and next to nothing at right angles to both.", "Spins at the conduction edge: the band's two branches lie within 1 meV of each other. Near Γ they have no splitting that is linear in k, or one with a coefficient under 0.05 eV Å.", "The remaining notes are on the crystal's structure and ground state.", "The crystal lies 9 meV per atom above another structure of this formula, a measured one (COD 2228075) in space group P2_1/c."]}, "run_times": {"this_property": ["r²SCAN+SOC single point with band energies (28 atoms, 24 k-points, with a search for the band edges over many further k-points): 2.3 min on 16 vCPUs (AMD EPYC)."]}}